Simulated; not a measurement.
{"formula": "Ge8Te7Se", "space_group": "R3m", "property": "spontaneous polarisation and its reversal", "method": {"name": "r²SCAN+rVV10, with a search for a non-polar structure from which the Berry phase could be followed, at 0 K", "program": "The DFT code, with our own scripts for that search", "known_error": "In our tests on eight crystals a second program repeated the reference's energy within about 4 meV per atom, but those references all had sound paths to their crystals, and lay less than 200 meV per atom above them."}, "notes": ["The reference was relaxed with its symmetry held, and is given with its own axes, origin and order of sites.", "The search went on to far references, which take a large shear, or a shift of over 1.2 Å for some atom or 0.56 Å as a root mean square.", "The values leave out spin–orbit coupling."], "caution": "The crystal's structure or ground state is in some doubt; see the notes after the results.", "structure": {"cell": {"a": 8.284, "c": 21.624}, "sites": [["Ge", "3a", 0, 0, 0], ["Ge", "3a", 0, 0, 0.4993], ["Ge", "9b", 0.1585, 0.8415, 0.8318], ["Ge", "9b", 0.1654, 0.8346, 0.334], ["Te", "3a", 0, 0, 0.2663], ["Te", "9b", 0.1665, 0.8335, 0.0991], ["Te", "9b", 0.1666, 0.8334, 0.5991], ["Se", "3a", 0, 0, 0.7716]], "relaxed_in": "r²SCAN+rVV10", "starting_structure": "an ordered model of a disordered alloy, made by putting other elements into a structure from the Materials Project or the Crystallography Open Database and relaxing it with the learned potential PET-OMat"}, "values": {"spontaneous_polarisation_μC_per_cm2": null, "switching_barrier_upper_bound_meV_per_atom": null, "polar_well_depth_upper_bound_meV_per_atom": 22.9, "ideal_switching_field_upper_bound_MV_per_cm": null, "reference_energy_above_the_crystal_meV_per_atom": 22.9, "reference_structure": {"space_group": "Fm-3m", "cell": {"a": 11.792}, "sites": [["Ge", "8c", 0.25, 0.25, 0.25], ["Ge", "24e", 0.2553, 0, 0], ["Te", "4a", 0, 0, 0], ["Te", "24d", 0, 0.25, 0.25], ["Se", "4b", 0.5, 0.5, 0.5]]}}, "ground_state": {"method": "r²SCAN+rVV10", "program": "dft", "energy_above_hull_meV_per_atom": 37, "magnetic_order": "none"}, "notes_on_the_results": {"notes": ["No polarisation or barrier is given. The reference is a non-polar structure halfway to the reversed crystal, but it has no gap, or one under 0.15 eV, in r²SCAN+rVV10 (whose gaps are usually too narrow). Each atom is taken straight to a nearby place of its kind in the reversed copy, so routes on which a group turns far, and most on which layers slide, aren't tried.", "A far one, in space group P-1, lies 161 meV per atom above the crystal. It gives no polarisation, since it has no gap, or one under 0.15 eV, in r²SCAN+rVV10 (whose gaps are usually too narrow).", "A far one, in space group C2/m, lies 198 meV per atom above the crystal. It gives no polarisation, since it has no gap, or one under 0.15 eV, in r²SCAN+rVV10 (whose gaps are usually too narrow).", "The remaining notes are on the crystal's structure and ground state.", "In r²SCAN+rVV10, a gap as narrow as this crystal's is often half the real one, or less."]}, "run_times": {"this_property": ["r²SCAN+rVV10 relaxation, 9 runs (16 atoms): from 9 s (4×4×4 k-mesh, 5 steps) to 61 s (48 k-points, 20 steps) on 16 vCPUs (AMD EPYC), summing to 4.5 min.", "r²SCAN+rVV10 single point with band energies, 3 runs (16 atoms, 5×5×5 k-mesh): from 7 s (bands at 3 k-points) to 25 s (bands at 189 k-points) on 16 vCPUs (AMD EPYC), summing to 44 s.", "The learned potential PET-OMat, screening of polarisation-switching paths (16 atoms, 2 paths): 20 s on 4 vCPUs (Intel Xeon).", "r²SCAN+rVV10 single point (16 atoms, 6×6×6 k-mesh): 20 s on 16 vCPUs (AMD EPYC).", "Together these used 91 vCPU-minutes."]}}